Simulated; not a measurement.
{"formula": "Ca3Ge2P4", "space_group": "P2_1/c", "property": "point defect", "of": {"defect": "O on P's site", "site": ["P", "4e", 0.0049, 0.5592, 0.7502]}, "method": {"name": "r²SCAN supercell at one k-point, searched from several starting structures in PBEsol, corrected for its size, and set against HSE06's band edges", "program": "VASP 6.6.1, with our DFT code for the band edges and the permittivity, and pydefect 0.10.1 for the correction"}, "notes": ["O₂ is taken as no richer than at 1000 K and 1 bar, and all else is at 0 K.", "Only the nearest neighbours are listed, so longer bonds may be left out."], "values": {"host_band_gap_eV": 1.38, "stable_charges": [1, -1], "transition_levels": [{"charges": "+1/-1", "above_valence_band_eV": 0.82, "below_conduction_band_eV": 0.56}], "formation_energy_with_fermi_level_at_valence_band_top_eV": {"+1": 1.05, "0": 2.28, "-1": 2.69}, "formation_energy_with_fermi_level_in_mid_gap_eV": 1.74, "growth_for_these_energies": {"favours_the_defect": "most", "chemical_potentials_from_elements_at_0_K_eV": {"O": -4.14, "P": -0.4}, "in_equilibrium_with": ["elemental Ge", "solid CaO from the Materials Project", "solid Ca₃(PO₄)₂ from the Materials Project"]}, "capture_of_a_carrier": {"charge_before": 0, "captures": "electron", "zero_phonon_line_eV": 0.96, "relaxation_energy_eV": 0.49, "mean_phonon_energy_meV": 30, "huang_rhys_factor": 16.3, "classical_barrier_to_nonradiative_capture_eV": 0.11, "emission_peak_if_radiative_eV": 0.47, "emission_width_at_300_K_eV": 0.4}}, "structure": {"cell": {"a": 7.127, "b": 17.474, "c": 7.056, "beta": 111.73}, "sites": [["Ca", "4e", 0.2157, 0.1831, 0.0117], ["Ca", "4e", 0.2571, 0.0607, 0.5115], ["Ca", "4e", 0.2622, 0.5596, 0.5043], ["Ge", "4e", 0.2092, 0.6259, 0.0303], ["Ge", "4e", 0.3187, 0.742, 0.9158], ["P", "4e", 0.0049, 0.5592, 0.7502], ["P", "4e", 0.0367, 0.6852, 0.224], ["P", "4e", 0.4905, 0.1974, 0.7731], ["P", "4e", 0.4998, 0.5661, 0.2448]], "relaxed_in": "r²SCAN", "starting_structure": "a measured one from the Crystallography Open Database"}, "ground_state": {"method": "r²SCAN", "program": "our DFT code", "energy_above_hull_meV_per_atom": 0, "magnetic_order": "none"}, "notes_on_the_results": {"notes": ["Charges from +1 to −1 were calculated, in a supercell of 108 atoms whose images lie 11.7 Å apart. There, at one mean-value k-point, away from Γ, VASP relaxed 13 defect structures with PBEsol, and then, with r²SCAN, the best at each charge that the defect held. A relaxation stops, often at its first step in the second functional, once it is predicted to gain under 4 meV more in the first or 8 meV in the second, and that gain is counted. One that runs out of steps may have up to 50 meV left. The size correction (after Kumagai and Oba) uses a static permittivity of 15.0 to 16.5 by axis. Of three sites it is on the one that is lowest at a charge of +1, by 0.50 and 0.72 eV in PBEsol. Its other charges were started only there, and on another site its levels may differ. Of the four sites that P has, only three were calculated.", "Aligned by the mean electrostatic potential, HSE06's valence-band top lies 0.22 eV below r²SCAN's, and its conduction-band bottom 0.15 eV above r²SCAN's, whose gap is 1.00 eV with the supercell's settings. Unless it is said below, a deep level stays put while those edges move, so its depth changes by that edge's shift.", "The level (+1/−1) takes more than one electron at once (negative U), and there the charge 0 lies 0.40 eV higher.", "At a charge of +1, it has 1 Ge at 1.85 Å, where P had 1 Ge at 2.29 Å, and lies 0.7 Å off the site. At a charge of −1, it has 4 Ca at 2.26 to 2.37 Å, where P had 1 Ge at 2.29 Å (of which 1 Ge is now 3.14 Å away), and lies 0.9 Å off the site, and 2 Ca atoms have moved 0.7 Å towards the defect's site.", "At a charge of 0 the defect can capture an electron from the conduction-band bottom, which frees 0.96 eV. The atoms then move, by 3.4 amu^½ Å in mass-weighted distance, and give 0.49 eV to phonons, so the emission peaks at 0.47 eV. Of that relaxation, 0.06 eV is the correction for the cell's size, mostly for the ions' polarisation beyond it. The motion and its forces are only those within the cell. By the forces that set off that motion, the phonons' mean energy is 30 meV, and so the Huang–Rhys factor is 16. That makes the band 0.29 eV wide at half its height in the cold, and 0.40 eV at 300 K. The two states' parabolas cross 0.11 eV up, which is the classical barrier to capture without light. Any error in HSE06's gap passes into these energies. This capture is at the level (0/−1), 0.41 eV above the valence-band top and 0.96 eV below the conduction-band bottom. That isn't among the levels above, since the state at a charge of 0 misses being stable by 0.40 eV where it comes nearest. In that state, with one unpaired electron and 55% of the atoms' spin on one Ge and one O, it has 4 Ca at 2.32 to 2.41 Å, where P had 1 Ge at 2.29 Å (of which 1 Ge is now 3.08 Å away), and lies 0.7 Å off the site. Stiff modes rule the phonons' mean energy, so the Huang–Rhys factor is a lower bound. In our tests in GaN, this method's emission peaks were 0.15 to 0.9 eV too low.", "The remaining notes are on the crystal's structure and ground state.", "At its size, the gap in r²SCAN is typically 20 to 40% too narrow, by our tests, and can be under half the real one."], "on_the_method": {"known_error": "Twenty donors' levels were 0.15 eV from measured ones on average, but the seven deeper than 0.1 eV were 0.4 off and the worst 1.4; formation energies were 0.5 eV off for Schottky and Frenkel pairs, nearly all in halides, and a like calculation of neutral oxygen vacancies was 0.8 eV off."}}, "run_times": {"this_property": ["Our DFT code, r²SCAN single point (36 atoms, 12 k-points): 24 s on 4 vCPUs (AMD EPYC).", "Our DFT code, HSE06 single point (36 atoms, 12 k-points): 3.9 min on 32 vCPUs (AMD EPYC).", "Our DFT code, r²SCAN single point with band energies (36 atoms, 24 k-points, bands at 4 k-points): 21 s on 16 vCPUs (AMD EPYC).", "Our DFT code, r²SCAN DFPT Γ-point phonons, permittivity and Born charges with their ground state (36 atoms, 30 k-points, further k-points of its own for the field's response): 10 min on 16 vCPUs (AMD EPYC).", "pydefect, finite-size charge corrections, 23 runs: 2 to 9 s each on 4 vCPUs (AMD EPYC), summing to 1.7 min.", "Its runs, timed or not, include those on the perfect crystal, and any on an element, but not those behind its hull of competing phases."]}}